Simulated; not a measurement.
{"formula": "Rb2MnP2S6", "space_group": "P2_1/c", "property": "orbital make-up of the electronic states", "method": {"name": "r²SCAN+rVV10, with Löwdin's projections of the states", "program": "our DFT code", "known_error": "In our tests on 61 crystals, our DFT code and VASP agreed within 0.05 eV on a centre and 1 point on a share nine times in ten, but another choice of orbitals often changes a share by 10 to 60% of itself, and typically moves a centre by 0.1 eV, or by 0.3 for an early metal's d and 0.7 for a metal's p."}, "notes": ["Our DFT code projects the states on free atoms' orbitals, made orthogonal by Löwdin's method, and our own script averages over energy, so counts and shares are approximate.", "A shell's centre is the mean energy of the middle 80% of its filled states, over all its element's atoms, and its marks are the means around their 10% and 90% points. Its count includes its share of the bonds, so a formally empty shell has one too.", "Energies are from the valence-band top, and states are counted down to −12 eV, or −17 for Rb 4p, P 3p and S 3p. A shell may have gaps between its marks, so its centre is a mean and needn't be a level. Weight in a distant band can pull a mark far out, and the centre too.", "The shares of the highest filled and the lowest empty state are means over any states that are degenerate with them. Those within 0.3 eV can differ, since a flatter band nearby can outweigh that state.", "The rest of the states lies in shells that aren't named, such as most elements' outer s, or in no orbital, as between the atoms. Most metals' empty p shells aren't projected on, so their neighbours' counts and shares take in part of that weight.", "These states are calculated without spin–orbit coupling, which would split Rb 4p.", "The remaining notes are on the crystal's structure and ground state.", "Without a U, the gap in r²SCAN+rVV10 of a compound with moments on an open d shell can be several times too narrow.", "r²SCAN+rVV10 can choose the wrong magnetic order, or give one to a crystal that really has none."], "values": {"filled_shells": {"Rb 4p": {"electrons_per_atom": 6.0, "centre_eV": -10.56, "lower_mark_eV": -10.6, "upper_mark_eV": -10.5}, "Mn 3d": {"electrons_per_atom": 5.3, "centre_eV": -2.56, "lower_mark_eV": -3.7, "upper_mark_eV": -0.6}, "P 3p": {"electrons_per_atom": 2.9, "centre_eV": null, "lower_mark_eV": null, "upper_mark_eV": -3.2}, "S 3p": {"electrons_per_atom": 4.7, "centre_eV": -2.65, "lower_mark_eV": -6.1, "upper_mark_eV": -0.8}}, "shares_within_0.3_eV_of_the_valence_band_top_percent": {"S 3p": 66, "Mn 3d": 30, "P 3p": 1, "the rest": 4}, "shares_within_0.3_eV_of_the_conduction_band_bottom_percent": {"Mn 3d": 58, "S 3p": 16, "P 3p": 7, "the rest": 19}, "shares_of_the_highest_filled_state_percent": {"S 3p": 68, "Mn 3d": 29, "the rest": 3}, "shares_of_the_lowest_empty_state_percent": {"Mn 3d": 48, "S 3p": 19, "P 3p": 8, "the rest": 25}}, "structure": {"cell": {"a": 6.124, "b": 12.239, "c": 8.991, "beta": 124.55}, "sites": [["Rb", "4e", 0.2949, 0.1745, 0.5244], ["Mn", "2a", 0, 0, 0], ["P", "4e", 0.3423, 0.5408, 0.3728], ["S", "4e", 0.0443, 0.0698, 0.7451], ["S", "4e", 0.2235, 0.6689, 0.4534], ["S", "4e", 0.4727, 0.0774, 0.2481]], "relaxed_in": "r²SCAN+rVV10", "starting_structure": "a measured one from the Crystallography Open Database"}, "ground_state": {"method": "r²SCAN+rVV10", "program": "our DFT code", "energy_above_hull_meV_per_atom": 0, "magnetic_order": "antiferromagnetic"}, "notes_on_the_results": {"notes": ["Part of P 3p lies far down, among the s bands, which pull its lower mark down to −13.4 eV, and can pull its centre too, which comes out at −7.61 eV, so neither is given as a value.", "The highest energy at which Rb 4p holds most of the states is −10.45 eV, and the next band begins 0.55 eV above that."]}, "run_times": {"this_property": ["Our DFT code, r²SCAN+rVV10 single point with density of states (44 atoms, 3×3×3 k-mesh, 210-point k-mesh for the density of states, spin-polarised): 16 min on 16 vCPUs (AMD EPYC)."]}}